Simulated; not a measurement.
{"formula": "C16H16Au2Cl4CuN10", "space_group": "C2/m", "property": "relaxed structure and formation energy", "method": {"name": "r²SCAN+rVV10", "program": "dft", "known_error": "On molecular and organic crystals with hydrogen in our tests, none with a Hubbard U, it put 14 formation energies 0.1 eV per atom below their measured enthalpies, and made volumes 5% too small, on average. Its competing phases and elements may have used one too. Put on one zero, their energies agreed within 0.13 meV per atom in nine of ten, but about one magnetic run in fifty ended in another state."}, "notes": ["The values with spin–orbit coupling rest on a further run, with no atom moved and the spins started along c. All the others leave it out.", "The hull is built from a list of measured and predicted phases of these elements, in the same method. Most of those were relaxed by a learned potential and then loosely by DFT, which in a few left the potential's cell as it was.", "In our tests the cohesive energies of 22 transition metals missed by 0.4 eV per atom on average, and a compound carries its elements' errors in proportion.", "The formation energy leaves out zero-point energy, which matters with so much hydrogen.", "An organic compound can lie far above the hull and still keep, since its bonds change only over high barriers.", "The groups are judged by their atoms' distances, and leave out bonds to metals.", "A label such as C1 counts that element's sites, in the structure's order.", "Our list of phases has no other structure of this formula, so none was compared.", "Its gap is called direct or indirect in the zone of the magnetic cell, which is twice as large as the crystal's primitive cell and folds its bands.", "Without a U, the gap in r²SCAN+rVV10 of a compound with moments on an open d shell can be several times too narrow.", "r²SCAN+rVV10 can choose the wrong magnetic order, or give one to a crystal that really has none."], "structure": {"cell": {"a": 18.907, "b": 6.727, "c": 13.49, "beta": 131.52}, "sites": [["Cu", "2a", 0, 0, 0], ["Au", "4i", 0.3, 0, 0.4861], ["C", "4i", 0.0144, 0, 0.6609], ["C", "4i", 0.1128, 0, 0.7243], ["C", "4i", 0.1745, 0, 0.302], ["C", "4i", 0.1989, 0, 0.0325], ["C", "4i", 0.2959, 0, 0.0904], ["C", "4i", 0.4246, 0, 0.668], ["C", "8j", 0.0809, 0.3972, 0.0711], ["N", "4g", 0, 0.2964, 0], ["N", "4i", 0.1036, 0, 0.1939], ["N", "4i", 0.121, 0, 0.9854], ["N", "4i", 0.1919, 0, 0.7769], ["N", "4i", 0.4973, 0, 0.775], ["H", "4i", 0.0309, 0, 0.4465], ["H", "4i", 0.299, 0, 0.0125], ["H", "8j", 0.0011, 0.1319, 0.3092], ["H", "8j", 0.1465, 0.3156, 0.1289], ["H", "8j", 0.1682, 0.3687, 0.8476], ["Cl", "4i", 0.2292, 0, 0.5747], ["Cl", "4i", 0.3746, 0, 0.4038]], "relaxed_in": "r²SCAN+rVV10", "before_relaxation": {"source": "a measured one from the Crystallography Open Database", "space_group": "C2/m", "cell": {"a": 19.261, "b": 6.806, "c": 13.928, "beta": 132.91}, "sites": [["Cu", "2a", 0, 0, 0], ["Au", "4i", 0.3007, 0, 0.4888], ["C", "4i", 0.0159, 0, 0.6476], ["C", "4i", 0.1174, 0, 0.7248], ["C", "4i", 0.1754, 0, 0.3024], ["C", "4i", 0.2016, 0, 0.04], ["C", "4i", 0.2989, 0, 0.0984], ["C", "4i", 0.4246, 0, 0.6723], ["C", "8j", 0.0813, 0.3986, 0.0721], ["N", "4g", 0, 0.2954, 0], ["N", "4i", 0.1059, 0, 0.1948], ["N", "4i", 0.125, 0, 0.9957], ["N", "4i", 0.196, 0, 0.7853], ["N", "4i", 0.4959, 0, 0.7789], ["H", "4i", 0.0175, 0, 0.4431], ["H", "4i", 0.2998, 0, 0.0311], ["H", "8j", 0.0004, 0.1287, 0.3321], ["H", "8j", 0.1384, 0.327, 0.1231], ["H", "8j", 0.1697, 0.386, 0.8488], ["Cl", "4i", 0.2272, 0, 0.566], ["Cl", "4i", 0.3782, 0, 0.4184]]}}, "values": {"formation_energy_eV_per_atom": 0.038, "energy_above_hull_meV_per_atom": 392, "cohesive_energy_eV_per_atom": 4.57, "band_gap_eV": 1.92, "gap_is_direct": true, "least_direct_gap_eV": 1.92, "density_g_per_cm3": 2.45, "volume_Å3_per_atom": 13.11, "magnetic_order": "antiferromagnetic", "kind_of_order_is_decided_in_this_method": true, "net_moment_μB_per_formula_unit": 0.0, "formation_energy_with_spin_orbit_eV_per_atom": 0.035, "band_gap_with_spin_orbit_eV": 1.91, "covalent_groups_of_non_metals_per_formula_unit": {"C2H3N": 4, "CN": 4, "C4H4N2": 1}, "dimensions_of_bonding": 1, "is_polar": false, "nearest_neighbours_Å": {"C–H": 1.08, "C–N": 1.15, "Cu–N": 1.97, "Au–C": 1.98, "Au–Cl": 2.3}, "neighbours": {"Cu": "6 N (2 at 1.97, 2 at 1.99 and 2 at 2.42 Å) [CuN₆ octahedron, uneven bonds, angles 87 to 93°]", "Au": "2 C at 1.98 and 2.00 Å (180° apart) and 2 Cl at 2.30 and 2.31 Å [AuC₂Cl₂ square]", "C1 and C5": "3 H at 1.09 Å and 1 C at 1.44 Å", "C2 and C4": "1 N at 1.15 to 1.16 Å and 1 C at 1.44 Å (N–C–C 179 to 180°)", "C3 and C6": "1 N at 1.15 to 1.16 Å and 1 Au at 1.98 to 2.00 Å (N–C–Au 178 to 179°)", "C7": "1 H at 1.08 Å, 1 N at 1.33 Å and 1 C at 1.38 Å (N–C–C 121°)", "N1": "2 C at 1.33 Å (119° apart) and 1 Cu at 1.99 Å", "N2": "1 C at 1.15 Å and 1 Cu at 1.97 Å (C–N–Cu 168°)", "N3": "1 C at 1.15 Å and 1 Cu at 2.42 Å (C–N–Cu 152°)", "N4 and N5": "1 C at 1.16 Å", "H1, H2, H3, H4 and H5": "1 C at 1.08 to 1.09 Å", "Cl1 and Cl2": "1 Au at 2.30 to 2.31 Å"}, "shortest_distances_of_other_pairs_Å": {"Au–Au": 4.0}, "lowest_mixture_of_other_formulas": [{"formula": "NH4Cl", "space_group": "P-43m", "share_of_atoms": 0.49, "formation_energy_eV_per_atom": -0.706, "structure_is_from": "the Materials Project"}, {"formula": "C", "share_of_atoms": 0.327}, {"formula": "N2", "space_group": "P4_2/mnm", "share_of_atoms": 0.122, "formation_energy_eV_per_atom": -0.047, "structure_is_from": "the Materials Project"}, {"formula": "CuAu2", "space_group": "I4/mmm", "share_of_atoms": 0.061, "formation_energy_eV_per_atom": -0.042, "structure_is_from": "Alexandria"}], "energy_above_that_mixture_meV_per_atom": 392}, "measured": ["Measured at 150 K: a = 19.261 Å, b = 6.806 Å, c = 13.928 Å and β = 132.91° (Inorganica Chimica Acta 403, 127, 2013; COD 1517627). The relaxed volume is 3.9% smaller. In the measured cell, the relaxed fractional coordinates put every atom but H within 0.21 Å of its measured place, and every H within 0.33 Å. A measured place of H is often rough, above all where it was found with X-rays, which hardly see H and put it too near the atom that it is bonded to. One C atom's nearest N in the measured crystal lies at 1.12 Å, and in the relaxed one those two lie 1.15 Å apart. Either the calculation or the measurement may be at fault, since published coordinates are often much less sure than the cell."], "notes_on_the_results": {"notes": ["DFT reaches this structure both by itself and after a learned potential has taken the relaxation's first steps. No distortion of lower symmetry was looked for, except any that an order of spins or orbitals brings, so the crystal may be unstable against one.", "The strongest bonds, judged by their lengths, form chains and separate C₂H₃N groups, and the shortest contact between those is N–H at 2.38 Å. Between atoms other than H it is C–N at 3.03 Å.", "The formation energy is relative to fcc Cu, fcc Au, graphite, N₂ molecules, H₂ molecules and Cl₂ molecules."]}, "run_times": {"relaxation_and_ground_state": ["The learned potential PET-MAD, first guess at the structure, which DFT may not use (49 atoms): 35 s on 4 vCPUs (AMD EPYC).", "r²SCAN+rVV10 single point, 11 runs: from 8 s (49 atoms, 12 k-points, light settings) to 35 s (98 atoms, 8 k-points, spin-polarised, light settings) on 16 vCPUs (AMD EPYC), summing to 3.1 min.", "r²SCAN+rVV10 relaxation, 6 runs (spin-polarised): from 19 s (49 atoms, 24 k-points, 2 steps) to 69 s (98 atoms, 36 k-points, 3 steps) on 16 vCPUs (AMD EPYC), summing to 4.3 min.", "r²SCAN+rVV10 single point with band energies, 3 runs (98 atoms, spin-polarised): from 34 s (6 k-points, bands at 11 k-points) to 3.3 min (36 k-points, bands at 80 k-points) on 16 vCPUs (AMD EPYC), summing to 6.9 min.", "r²SCAN+rVV10+SOC single point with band energies (98 atoms, 6 k-points, bands at 11 k-points): 41 min on 16 vCPUs (Intel Xeon).", "Together these used 15 vCPU-hours."]}}